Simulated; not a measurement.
{"formula": "SrYAu2", "space_group": "P4/mmm", "property": "orbital make-up of the electronic states", "method": {"name": "r²SCAN, with Löwdin's projections of the states", "program": "our DFT code", "known_error": "In our tests on 61 crystals, our DFT code and VASP agreed within 0.05 eV on a centre and 1 point on a share nine times in ten, but another choice of orbitals often changes a share by 10 to 60% of itself, and typically moves a centre by 0.1 eV, or by 0.3 for an early metal's d and 0.7 for a metal's p."}, "notes": ["Our DFT code projects the states on free atoms' orbitals, made orthogonal by Löwdin's method, and our own script averages over energy, so counts and shares are approximate.", "A shell's centre is the mean energy of the middle 80% of its filled states, over all its element's atoms, and its marks are the means around their 10% and 90% points. Its count includes its share of the bonds, so a formally empty shell has one too.", "Energies are from the Fermi level, and states are counted down to −12 eV, or −17 for Y 4d. A shell may have gaps between its marks, so its centre is a mean and needn't be a level. Weight in a distant band can pull a mark far out, and the centre too.", "Densities of states are of both spins, and are converged to about 5%, except beside narrow peaks and in dips. Those at the Fermi level are averaged over about 0.1 eV, so beside a steep edge they take in its tail.", "The rest of the states lies in shells that aren't named, such as most elements' outer s, or in no orbital, as between the atoms. Most metals' empty p shells aren't projected on, so their neighbours' counts and shares take in part of that weight.", "The empty d shell of Sr is projected on for the shares, and not for the counts.", "The d shells of Sr and Y are wide enough to take in part of the neighbours' states, so their weight in the filled states and at the Fermi level can be too high.", "These states are calculated without spin–orbit coupling, which would split Au 5d."], "structure": {"cell": {"a": 3.681, "c": 7.478}, "sites": [["Sr", "1a", 0, 0, 0], ["Y", "1b", 0, 0, 0.5], ["Au", "2h", 0.5, 0.5, 0.2899]], "relaxed_in": "r²SCAN", "starting_structure": "a calculated one from the Alexandria database"}, "values": {"filled_shells": {"Y 4d": {"electrons_per_atom": 2.3, "centre_eV": -2.63, "lower_mark_eV": -5.6, "upper_mark_eV": -0.2}, "Au 5d": {"electrons_per_atom": 9.7, "centre_eV": -4.86, "lower_mark_eV": -5.5, "upper_mark_eV": -4.1}}, "states_at_the_fermi_level_per_eV_per_atom": 0.75, "mean_states_per_eV_per_atom_in_ranges_from_the_fermi_level": {"−1.5 to 0 eV": 0.45, "−0.3 to 0 eV": 0.68, "0 to 0.3 eV": 0.68, "0 to 1.5 eV": 0.63}, "shares_at_the_fermi_level_percent": {"Y 4d": 30, "Sr 4d": 28, "Au 5d": 6, "the rest": 36}, "states_at_the_fermi_level_per_eV_per_atom_of_its_element": {"Sr 4d": 0.84, "Y 4d": 0.92, "Au 5d": 0.085}}, "ground_state": {"method": "r²SCAN", "program": "our DFT code", "energy_above_hull_meV_per_atom": 47, "magnetic_order": "none"}, "notes_on_the_results": {"notes": ["Within 1.5 eV of the Fermi level the density of states, per eV and atom and averaged over about 0.1 eV, is highest (0.99) at the upper end of that range. Within 1.5 eV of the Fermi level it is lowest (0.15) at the lower end of that range."]}, "run_times": {"this_property": ["Our DFT code, r²SCAN single point with density of states, 2 runs (4 atoms, 500 k-points, 2,916-point k-mesh for the density of states): 22 to 23 s each on 4 vCPUs (AMD EPYC).", "Of these, the runs added for the analysis of the shells (methods run: r²SCAN) used 92 vCPU-seconds.", "Of these, the runs added for the analysis of the Fermi level (methods run: r²SCAN) used 88 vCPU-seconds.", "A calculation may also rest on runs that weren't added for it."]}}